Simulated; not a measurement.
{"formula": "SrRh3P3", "space_group": "C2/m", "property": "optical response and colour of a metal", "method": {"name": "r²SCAN", "program": "dft", "known_error": "In our tests on 21 metals, its reflectance near 633 nm missed the measured one by 4 percentage points in the median, but by 19 to 28 in copper, TiN and AuAl₂, and in an earlier test by 38 in VN."}, "notes": ["The spectrum is that of independent particles, without local fields or spin–orbit coupling. The free electrons' damping isn't calculated, but taken as 0.1 eV. The transitions between bands are smeared by 0.1 eV, and their lifetimes, which would smooth peaks and dips, are left out.", "A reflectance is a flat surface's at normal incidence, and the colour is that of its mirror reflection in daylight. They and ε are means over polarisations. The film is free-standing and has that mean ε, and the sunlight is AM1.5G. The sphere is far smaller than the wavelength, and a value for a range is a mean over photon energy.", "The lowest plasmon is taken as the first energy at which ε₁ rises through zero with an ε₂ under 2, or under 5 if that zero is sharp. The strongest peak of energy loss can lie far higher. Over 8 eV ε₁ often grazes zero, so the plasmon can be many eV wide, and another zero could have counted. Its energy hasn't been tested against measurement."], "structure": {"cell": {"a": 12.86, "b": 3.913, "c": 11.249, "beta": 114.39}, "sites": [["Sr", "4i", 0.1343, 0, 0.2002], ["Rh", "4i", 0.1875, 0, 0.9143], ["Rh", "4i", 0.1939, 0, 0.5379], ["Rh", "4i", 0.4395, 0, 0.2584], ["P", "4i", 0.1243, 0, 0.6888], ["P", "4i", 0.385, 0, 0.576], ["P", "4i", 0.3848, 0, 0.0337]], "relaxed_in": "r²SCAN", "starting_structure": "a calculated one from the Alexandria database"}, "values": {"unscreened_plasma_energy_of_free_electrons_eV": 2.92, "least_unscreened_plasma_energy_over_polarisations_eV": 2.16, "polarisation_of_plasmon_and_onset": "in the direction in which the crystal conducts best", "lowest_plasmon_eV": 17.84, "interband_onset_eV": null, "reflectance_percent": {"450 nm": 47, "550 nm": 50, "633 nm": 51, "650 nm": 52}, "permittivity_at_633_nm": {"ε1": 0.19, "ε2": 17}, "interband_ε2": {"0.5 eV": 45, "0.75 eV": 34, "1 eV": 26, "1.25 eV": 24, "1.5 eV": 22, "2 eV": 17, "3 eV": 11, "5 eV": 5.8}, "colour_CIELAB": {"L*": 76, "a*": 1, "b*": 3, "C*": 3}, "sunlight_absorbed_by_an_opaque_piece_percent": 47, "daylight_through_a_10_nm_film_percent": 29, "width_of_hyperbolic_range_eV": 0.0, "absorption_of_a_small_sphere_in_water_um2_per_um3": {"400 to 700 nm": 19, "700 to 1350 nm": 6.0}, "mean_interband_ε2_from_800_to_2500_nm": 29}, "ground_state": {"method": "r²SCAN", "program": "dft", "energy_above_hull_meV_per_atom": 72, "magnetic_order": "none"}, "notes_on_the_results": {"notes": ["The free electrons' plasma energy is 2.92 eV (3.9 along b, 2.4 nearly perpendicular to the bc plane and 2.2 at 4° from c). The plasmon is given for light polarised in the direction in which the crystal conducts best. That polarisation's ε₁ first rises through zero at 1.07 eV, but with an ε₂ of 17 that is too damped to count as a plasmon. The lowest zero that is sharp, or has little loss, is the plasmon at 17.84 eV.", "For light polarised in the direction in which the crystal conducts best, the ε₂ of the transitions between bands is already over 1 at 0.3 eV, the lowest energy that is looked at, so no onset is given. A clear window, in which it stays under 1 just above the plasmon, is looked for only where the plasmon lies under 5 eV.", "At 633 nm, by axis, ε is −2.7 + 17i at 45° from a, 0.65 + 17i at 21° from c and 2.6 + 17i along b. Depending on the polarisation, the reflectance runs from 49 to 54%, a contrast of 5 points.", "The absorption of a small sphere of it in water has no strong, clear peak between 0.5 and 5 eV, but rises to 59 μm² per μm³ by 5 eV. The sphere's plasmon needs ε₁ near −3.5 and a small ε₂.", "From 1.61 eV to 2.84 eV, ε₁ is negative for one polarisation and positive for another, and that is the widest of several such stretches. But to count as hyperbolic it has to be larger in size than ε₂ in both, and no such range is 0.05 eV wide. Within that stretch it comes nearest at 1.80 eV, where ε is −3.8 + 21i at 56° from c and 4.0 + 18i along b."]}, "run_times": {"this_property": ["r²SCAN single point with independent-particle optics (14 atoms, 288 k-points, 144-point k-mesh for the optics, 194 bands, k·p interpolation between the k-points): 74 s on 16 vCPUs (Intel Xeon)."]}}